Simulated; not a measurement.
{"series": "Atoms on a site of Se, beside a vacancy on a site of Se, in monolayer PdSe₂", "what_changes": "what is put in", "about": "These values are gathered from the members' own records, and the series may have further members that aren't given here. A pair of members is compared in the methods that have both. The methods disagree on it if two put it in opposite orders, each by more than any stated margin, and it's otherwise too close to tell if one is within that margin. Signs are counted likewise. A percentage is null where the mean size is within the margin. Agreement between methods doesn't show that they're right.", "quantities": [{"quantity": "the neutral defect's formation energy, with every element from its own phase, in eV", "methods_and_checks": ["Plane-wave DFT, of single defects or pairs in free-standing monolayers, in cells of 72 to 252 sites at Γ, with no spin–orbit coupling. Each charge's lowest shape and spin was searched for, and charged cells are corrected to a lone defect. HSE06, r²SCAN+rVV10 and rev-vdW-DF2 are relaxed on their own lattices. The screened hybrid, whose exact exchange follows the sheet's screening, is a single point on HSE06's structure. X_Y is X on a site of Y, v a vacancy, ad an adatom and i an interstitial. The levels missed their lab check, by about 15% of the gap against 12 that were measured on substrates, and ordered those no better than chance. HSE06's type of doping was right in 24 of 26 cases. No formation energy was checked against a measurement."], "members": [{"member": "v_Se–v_Se", "HSE06": 4.78, "r²SCAN+rVV10": 4.64, "rev-vdW-DF2": 4.13}, {"member": "O_Se–v_Se", "note": "At the charge 0, r²SCAN+rVV10 has another shape or spin than HSE06, and rev-vdW-DF2 starts from that.", "HSE06": 3.8, "r²SCAN+rVV10": 3.21, "rev-vdW-DF2": 2.74}, {"member": "Pd_Se–v_Se", "note": "Its reservoir is a metal that HSE06 suits poorly. At the charge 0 the same atoms were 0.1 eV lower as another defect, in r²SCAN+rVV10, which isn't counted.", "HSE06": 4.54, "r²SCAN+rVV10": 4.58, "rev-vdW-DF2": 4.09}], "agreement": {"margin": 0.1, "all methods": {"on_each_member's_sign": {"agree": 3, "disagree": 0}, "on_each_pair's_order": {"agree": 2, "disagree": 0, "too_close_to_tell": 1}}, "r²SCAN+rVV10 against HSE06": {"on_each_member's_sign": {"agree": 3, "disagree": 0}, "on_each_pair's_order": {"agree": 2, "disagree": 0, "too_close_to_tell": 1}, "mean_difference": -0.23, "mean_absolute_difference_as_percent_of_the_mean_size": 5.9, "mean_absolute_difference_in_changes_between_members_as_percent_of_their_mean_size": 64.3}, "rev-vdW-DF2 against HSE06": {"on_each_member's_sign": {"agree": 3, "disagree": 0}, "on_each_pair's_order": {"agree": 2, "disagree": 0, "too_close_to_tell": 1}, "mean_difference": -0.72, "mean_absolute_difference_as_percent_of_the_mean_size": 16.5, "mean_absolute_difference_in_changes_between_members_as_percent_of_their_mean_size": 62.2}}}, {"quantity": "the (+1/0) level, in eV above the middle of each method's own gap", "methods_and_checks": ["Plane-wave DFT, of single defects or pairs in free-standing monolayers, in cells of 72 to 252 sites at Γ, with no spin–orbit coupling. Each charge's lowest shape and spin was searched for, and charged cells are corrected to a lone defect. HSE06, r²SCAN+rVV10 and rev-vdW-DF2 are relaxed on their own lattices. The screened hybrid, whose exact exchange follows the sheet's screening, is a single point on HSE06's structure. X_Y is X on a site of Y, v a vacancy, ad an adatom and i an interstitial. The levels missed their lab check, by about 15% of the gap against 12 that were measured on substrates, and ordered those no better than chance. HSE06's type of doping was right in 24 of 26 cases. No formation energy was checked against a measurement."], "members": [{"member": "v_Se–v_Se", "note": "HSE06's gap is 2.21 eV.", "HSE06": -0.63, "screened hybrid": -0.66, "r²SCAN+rVV10": -0.74, "rev-vdW-DF2": -0.72}, {"member": "O_Se–v_Se", "note": "HSE06's gap is 2.21 eV. At the charge 0, r²SCAN+rVV10 has another shape or spin than HSE06, and rev-vdW-DF2 starts from that.", "HSE06": -0.58, "screened hybrid": -0.62, "r²SCAN+rVV10": -0.68, "rev-vdW-DF2": -0.73}, {"member": "Pd_Se–v_Se", "note": "HSE06's gap is 2.21 eV. At the charge 0 the same atoms were 0.1 eV lower as another defect, in r²SCAN+rVV10, which isn't counted.", "HSE06": -1.07, "screened hybrid": -1.08, "r²SCAN+rVV10": -1.06, "rev-vdW-DF2": -1.0}], "agreement": {"margin": 0.1, "all methods": {"on_each_member's_sign": {"agree": 3, "disagree": 0}, "on_each_pair's_order": {"agree": 2, "disagree": 0, "too_close_to_tell": 1}}, "screened hybrid against HSE06": {"on_each_member's_sign": {"agree": 3, "disagree": 0}, "on_each_pair's_order": {"agree": 2, "disagree": 0, "too_close_to_tell": 1}, "mean_difference": -0.0267, "mean_absolute_difference_as_percent_of_the_mean_size": 3.5, "mean_absolute_difference_in_changes_between_members_as_percent_of_their_mean_size": 6.1}, "r²SCAN+rVV10 against HSE06": {"on_each_member's_sign": {"agree": 3, "disagree": 0}, "on_each_pair's_order": {"agree": 2, "disagree": 0, "too_close_to_tell": 1}, "mean_difference": -0.0667, "mean_absolute_difference_as_percent_of_the_mean_size": 9.6, "mean_absolute_difference_in_changes_between_members_as_percent_of_their_mean_size": 24.5}, "rev-vdW-DF2 against HSE06": {"on_each_member's_sign": {"agree": 3, "disagree": 0}, "on_each_pair's_order": {"agree": 2, "disagree": 0, "too_close_to_tell": 1}, "mean_difference": -0.0567, "mean_absolute_difference_as_percent_of_the_mean_size": 13.6, "mean_absolute_difference_in_changes_between_members_as_percent_of_their_mean_size": 44.9}}}, {"quantity": "the (0/-1) level, in eV above the middle of each method's own gap", "methods_and_checks": ["Plane-wave DFT, of single defects or pairs in free-standing monolayers, in cells of 72 to 252 sites at Γ, with no spin–orbit coupling. Each charge's lowest shape and spin was searched for, and charged cells are corrected to a lone defect. HSE06, r²SCAN+rVV10 and rev-vdW-DF2 are relaxed on their own lattices. The screened hybrid, whose exact exchange follows the sheet's screening, is a single point on HSE06's structure. X_Y is X on a site of Y, v a vacancy, ad an adatom and i an interstitial. The levels missed their lab check, by about 15% of the gap against 12 that were measured on substrates, and ordered those no better than chance. HSE06's type of doping was right in 24 of 26 cases. No formation energy was checked against a measurement."], "members": [{"member": "v_Se–v_Se", "note": "HSE06's gap is 2.21 eV. At the charge -1, r²SCAN+rVV10 has another shape or spin than HSE06, and rev-vdW-DF2 starts from that.", "HSE06": 0.58, "screened hybrid": 0.56, "r²SCAN+rVV10": 0.52, "rev-vdW-DF2": 0.5}, {"member": "O_Se–v_Se", "note": "HSE06's gap is 2.21 eV. At the charge 0, r²SCAN+rVV10 has another shape or spin than HSE06, and rev-vdW-DF2 starts from that. At the charge -1, r²SCAN+rVV10 has another shape or spin than HSE06, and rev-vdW-DF2 starts from that.", "HSE06": 0.38, "screened hybrid": 0.34, "r²SCAN+rVV10": 0.11, "rev-vdW-DF2": 0.21}, {"member": "Pd_Se–v_Se", "note": "HSE06's gap is 2.21 eV. At the charge 0 the same atoms were 0.1 eV lower as another defect, in r²SCAN+rVV10, which isn't counted.", "HSE06": 0.44, "screened hybrid": 0.34, "r²SCAN+rVV10": 0.29, "rev-vdW-DF2": 0.29}], "agreement": {"margin": 0.1, "all methods": {"on_each_member's_sign": {"agree": 3, "disagree": 0}, "on_each_pair's_order": {"agree": 2, "disagree": 0, "too_close_to_tell": 1}}, "screened hybrid against HSE06": {"on_each_member's_sign": {"agree": 3, "disagree": 0}, "on_each_pair's_order": {"agree": 2, "disagree": 0, "too_close_to_tell": 1}, "mean_difference": -0.0533, "mean_absolute_difference_as_percent_of_the_mean_size": 11.4, "mean_absolute_difference_in_changes_between_members_as_percent_of_their_mean_size": 40.0}, "r²SCAN+rVV10 against HSE06": {"on_each_member's_sign": {"agree": 3, "disagree": 0}, "on_each_pair's_order": {"agree": 2, "disagree": 0, "too_close_to_tell": 1}, "mean_difference": -0.16, "mean_absolute_difference_as_percent_of_the_mean_size": 34.3, "mean_absolute_difference_in_changes_between_members_as_percent_of_their_mean_size": 105.0}, "rev-vdW-DF2 against HSE06": {"on_each_member's_sign": {"agree": 3, "disagree": 0}, "on_each_pair's_order": {"agree": 2, "disagree": 0, "too_close_to_tell": 1}, "mean_difference": -0.133, "mean_absolute_difference_as_percent_of_the_mean_size": 28.6, "mean_absolute_difference_in_changes_between_members_as_percent_of_their_mean_size": 45.0}}}]}